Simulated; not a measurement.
{"formula": "BaLa2O4", "space_group": "Fd-3m", "property": "point defect", "of": {"defect": "N on O's site"}, "method": {"name": "HSE06 supercell at one k-point, with the atoms held where r²SCAN left them after a search in PBEsol, and corrected for its size, with a higher spin's energy counted from its closed shell's by a second code", "program": "VASP 6.6.1, with our DFT code for the band gap and the permittivities, our DFT code for the energy of a higher spin against its closed shell, and pydefect 0.10.1 for the correction", "known_error": "Only two deep acceptors' levels were checked, which were 0.06 and 0.13 eV deeper than measured. None of those checks against measurement had a state whose energy was counted from its closed shell's by a second code, as one is here."}, "notes": ["The remaining notes are on the crystal's structure and ground state.", "The gap in r²SCAN is typically 20 to 30% too narrow, by our tests."], "caution": "Some of these results are doubtful; see the notes after them.", "structure": {"origin_choice": 2, "cell": {"a": 10.492}, "sites": [["Ba", "8a", 0.125, 0.125, 0.125], ["La", "16d", 0.5, 0.5, 0.5], ["O", "32e", 0.2679, 0.2679, 0.2679]], "relaxed_in": "r²SCAN", "starting_structure": "a calculated one from the Materials Project"}, "values": {"host_band_gap_eV": 4.84, "stable_charges": null, "transition_levels": [{"charges": "+3/0", "above_valence_band_eV": null, "below_conduction_band_eV": null}, {"charges": "0/-1", "above_valence_band_eV": 2.29, "below_conduction_band_eV": 2.55}]}, "ground_state": {"method": "r²SCAN", "program": "our DFT code", "energy_above_hull_meV_per_atom": 22, "magnetic_order": "none"}, "notes_on_the_results": {"notes": ["Charges from +3 to −1 were calculated, in a supercell of 56 atoms whose images lie 10.5 Å apart. There, at one mean-value k-point, away from Γ, VASP relaxed 21 defect structures with PBEsol, and then, with r²SCAN, the best at each charge that the defect held. A relaxation stops, often at its first step in the second functional, once it is predicted to gain under 4 meV more in the first or 8 meV in the second, and that gain is counted. One that runs out of steps may have up to 50 meV left. The size correction (after Kumagai and Oba) uses a static permittivity of 18.3.", "VASP then ran HSE06 on five of the defect's structures and on the perfect cell, with the atoms held. Those are the states that were stable in r²SCAN or might become so, and the hybrid hasn't tested any other charge. The valence-band top is the perfect cell's highest level, moved by r²SCAN's step from its k-point to the true top, and the gap of 4.8 eV is HSE06's by our DFT code.", "The level (0/−1) lies 2.29 eV above the valence-band top and 2.55 eV below the conduction-band bottom.", "At a charge of −1, it has 3 La at 2.39 Å and 1 Ba at 2.61 Å, where O had 3 La at 2.45 Å and 1 Ba at 2.60 Å. At a charge of 0, with one unpaired electron and 79% of the atoms' spin on one N, it has 3 La at 2.36 to 2.61 Å and 1 Ba at 2.67 Å, where O had 3 La at 2.45 Å and 1 Ba at 2.60 Å. At a charge of +3, with two unpaired electrons and 85% of the atoms' spin on one N and one O, it has 1 O at 1.29 Å, where O had 3 La at 2.45 Å and 1 Ba at 2.60 Å (of which 1 Ba is now 5.26 Å away and 3 La are now 2.70 to 5.01 Å away), and lies 3.2 Å off the site.", "Where a closed shell's last filled and first empty orbitals lay close in energy and were at least partly localised, our DFT code relaxed it in r²SCAN both without spin and as a triplet. For the charge of +3, where they lay 0.44 eV apart, the triplet was then relaxed in VASP too, and there it lies 0.89 eV lower than the closed shell, and so takes its place. Our DFT code then ran HSE06 on both spins, each held at its own structure in r²SCAN. The higher spin's energy is VASP's for the closed shell plus our DFT code's difference, and its atoms' spins are our DFT code's, by Hirshfeld's partition. In HSE06 the triplet at +3 is 1.00 eV lower than the closed shell, and takes its place. No state with opposed spins and no net moment was sought.", "At a charge of +3, HSE06 leaves a force of 1.5 eV/Å, net of any in the perfect cell, on an atom, so that state might gain up to some tenths of an eV by relaxing.", "Much of the conduction-band bottom lies on La, whose 4f levels r²SCAN misplaces, so the defect's levels are less sure than usual.", "No charge more positive than +3 was calculated, though it may reach one, so a level may be missing. Each charge's spin was chosen at a k-point that splits degenerate levels, and in PBEsol unless another came close there or a triplet was run as above, so a higher one may be the true one. At a charge of +3 it has moved so far that it is really an interstitial beside a vacancy. Only the nearest neighbours are listed, so longer bonds may be left out.", "HSE06 often makes so wide a gap too narrow, by a few tenths of an eV or, in the widest, by over 2 eV, so levels may lie further from one edge or both than is given, and one just inside the true gap may be missed.", "With two or more holes, this defect may have a lower structure than the search found, since the atoms around it can then bond or move in more ways than were tried. So the values that this is likeliest to change aren't given, and the others are for the structures that were found.", "The remaining notes are on the crystal's structure and ground state.", "The crystal lies 22 meV per atom above another structure of this formula, one from the Materials Project in space group Pnma."]}, "run_times": {"this_property": ["Our DFT code, r²SCAN single point (14 atoms, 3×3×3 k-mesh): 4 s on 4 vCPUs (Intel Xeon 6975P-C).", "Our DFT code, HSE06 single point with band energies (14 atoms, 16 k-points, bands at 1 k-point): 26 s on 16 vCPUs (AMD EPYC).", "Our DFT code, r²SCAN single point with band energies (14 atoms, 4×4×4 k-mesh, bands at 4 k-points): 9 s on 4 vCPUs (AMD EPYC).", "Our DFT code, r²SCAN DFPT Γ-point phonons, permittivity and Born charges with their ground state (14 atoms, 3×3×3 k-mesh, further k-points of its own for the field's response): 16 s on 16 vCPUs (AMD EPYC).", "pydefect, finite-size charge corrections, 30 runs: 2 to 4 s each on 4 vCPUs, summing to 74 s.", "Our DFT code, r²SCAN relaxation of a supercell's atoms, to compare its spins, 2 runs (56 atoms, 1 k-point): 3.7 min (5 steps) and 9.5 min (spin-polarised, 7 steps) on 4 vCPUs (Intel Xeon).", "Our DFT code, HSE06 single point of a supercell, to compare its spins, 2 runs (56 atoms, 1 k-point): 4.2 min (spin-polarised) and 5.0 min on 4 vCPUs (Intel Xeon).", "Its runs, timed or not, include those on the perfect crystal, and the semilocal search for the defect's structures."]}}